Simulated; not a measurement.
{"formula": "CsSmS2", "space_group": "R-3m", "property": "refractive index and optical absorption", "method": {"name": "r²SCAN+rVV10 by independent particles, moved to HSE06's gap, without excitons, local fields, phonons or spin–orbit coupling", "program": "our DFT code", "known_error": "We have no test with 4f electrons held in the core, and in our tests on 54 other crystals with direct gaps over 1.2 eV, it missed the refractive index measured below the gap by 3% on average."}, "notes": ["The 4f electrons of Sm are held in the core, so every transition from or to them is missing, and the real crystal can absorb light below these onsets.", "The onsets share the error of HSE06's gap. In our tests on six semiconductors with 4f electrons in the core, HSE06's gap was narrower than the measured one, mostly an edge of absorption, by 0.35 eV on average and by up to 0.6.", "Coordinates of k are in the reciprocal axes of the conventional cell.", "The remaining notes are on the crystal's structure and ground state.", "Sm is calculated as trivalent, with its 4f electrons held in the core, so their moment and levels are left out. Its PAW file is pslibrary's, regenerated with an added f projector that was set by agreement with VASP.", "The gap in r²SCAN+rVV10 is usually too narrow, but the 4f levels that are left out, above all Pr's and Tb's, can really lie inside a wide gap, and make the real one narrower still."], "caution": "Some of these results are doubtful; see the notes after them.", "values": {"refractive_index_at_long_wavelengths": 2.18, "electronic_permittivity": 4.74, "refractive_index_at_589_nm": 2.28, "refractive_index_at_589_nm_by_polarisation": {"across c": 2.31, "along c": 2.22}, "birefringence_at_long_wavelengths": 0.069, "birefringence_at_589_nm": 0.087, "abbe_number": 14, "onset_of_direct_absorption_at_1_per_μm_eV": 3.49, "onset_above_band_gap_eV": 0.5, "onset_of_direct_absorption_at_10_per_μm_eV": 3.64, "direct_absorption_at_589_nm_per_μm": 0, "efficiency_of_an_ideal_solar_cell_0.5_μm_thick_by_direct_absorption_percent": 1.1}, "structure": {"cell": {"a": 4.146, "c": 24.126}, "sites": [["Cs", "3a", 0, 0, 0], ["Sm", "3b", 0, 0, 0.5], ["S", "6c", 0, 0, 0.2288]], "relaxed_in": "r²SCAN+rVV10", "starting_structure": "a calculated one from the Materials Project"}, "ground_state": {"method": "r²SCAN+rVV10", "program": "our DFT code", "energy_above_hull_meV_per_atom": 0, "magnetic_order_without_4f_moments": "none"}, "notes_on_the_results": {"notes": ["Every transition is moved up by 0.64 eV, which makes the least direct gap 3.48 eV, as in HSE06. The band gap in HSE06 is 2.99 eV, and without phonons nothing is absorbed between the two.", "The transition across r²SCAN+rVV10's least direct gap, at the zone-boundary point k = (0, 0.5, 1), is allowed: its Kane energy 2|p|²/m is 1.2 eV, as a mean over polarisations (0.52 across c and 2.5 along c). Another strong transition lies only 0.05 eV higher, and isn't counted.", "The polarisations' onsets lie close together: their spread, from where one reaches 1 per μm to where all do, is 0.02 eV.", "Up to 10 eV, the mean ε₂, smoothed, has peaks of 5.3 at 4.5 eV and 9.1 at 7.6 eV.", "Sunlight (AM1.5G) offers 1.9 mA/cm² above the band gap of 2.99 eV, of which a film 500 nm thick on a mirror, with no reflection at its front, absorbs 0.4. With only the radiative loss of a perfect absorber with that gap, a film's efficiency would be 1.1%. That counts only direct absorption. With so indirect a gap a real film also absorbs with a phonon's help, as silicon does, and could be far more efficient."]}, "run_times": {"this_property": ["Our DFT code, HSE06 single point (4 atoms, 100 k-points): 17 s on 16 vCPUs (AMD EPYC).", "Our DFT code, r²SCAN+rVV10 single point with independent-particle optics, 2 runs (4 atoms, 196 k-points): 6 s (1 k-point for the optics, 15 empty bands) and 29 s (27 empty bands) on 4 vCPUs (AMD EPYC).", "Together these used 6.9 vCPU-minutes."]}}